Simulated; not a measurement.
{"formula": "Y4C2Te", "space_group": "R-3m", "property": "one free layer's structure and bands, and the energy to peel it off the crystal", "method": {"name": "r²SCAN+rVV10", "program": "dft", "known_error": "Layers with moments or a Hubbard U are all but untested against measurement, and in our tests of r²SCAN+rVV10 on others its exfoliation energies lay within the wide scatter of measurements for three crystals and 35% under the one measurement for a fourth, and of gapless layers only graphene has been compared, whose work function it put 0.3 eV too low."}, "notes": ["The layer's values leave out spin–orbit coupling.", "The free layer keeps the order of spins that it has within the crystal, and no other was tried.", "r²SCAN can give a metal moments that the real one lacks, so the layer's may be false, and so may the bands that it has with them.", "The layer was relaxed with about 14 Å of vacuum between its images, keeping its symmetry, and wasn't tested for distortions or unstable vibrations. Its cell is converged to about 0.3% by its stress, with any steps made between relaxations in fixed cells.", "The space group and the ground state are the bulk crystal's, as are the sizes of the errors in the later notes, though their warnings about the method hold for the layer too."], "caution": "Some of these results are doubtful; see the notes after them.", "values": {"exfoliation_energy_meV_per_Å2": 100.8, "exfoliation_energy_meV_per_atom": 175, "exfoliation_energy_from_a_better_stacking_meV_per_Å2": 113.8, "layer_band_gap_eV": 0.0, "layer_states_at_fermi_level_per_eV_per_atom": 0.46, "layer_work_function_eV": 3.66, "layer_magnetic_order": "ferromagnetic", "layer_net_moment_μB_per_formula_unit": 1.88, "layer_thickness_between_outermost_nuclei_Å": 9.58, "layer_strain_when_freed_percent": 0.2, "layer_spacing_in_the_crystal_Å": 13.22, "shortest_contact_between_layers_Å": 4.18}, "structure": {"free_layer": {"layer_group_in_its_standard_setting": "p-3m1", "cell": {"a": 3.75, "b": 3.75, "gamma": 120.0}, "columns": ["element", "x", "y", "height_Å", "moment_within_its_sphere_μB"], "atoms": [["Y", 0.0, 0.0, -4.792, 0.12], ["Y", 0.3333, 0.6667, -2.18, 0.05], ["Y", 0.6667, 0.3333, 2.18, 0.05], ["Y", 0.0, 0.0, 4.792, 0.12], ["C", 0.6667, 0.3333, -3.545, -0.01], ["C", 0.3333, 0.6667, 3.545, -0.01], ["Te", 0.0, 0.0, 0.0, 0.0]], "relaxed_in": "r²SCAN+rVV10"}, "bulk_crystal": {"cell": {"a": 3.742, "c": 39.645}, "sites": [["Y", "6c", 0, 0, 0.1215], ["Y", "6c", 0, 0, 0.2785], ["C", "6c", 0, 0, 0.4228], ["Te", "3a", 0, 0, 0]], "relaxed_in": "r²SCAN+rVV10", "starting_structure": "a calculated one from the Alexandria database"}}, "ground_state": {"method": "r²SCAN+rVV10", "program": "dft", "energy_above_hull_meV_per_atom": 55, "magnetic_order": "ferromagnetic", "kind_of_order_is_decided_in_this_method": false}, "notes_on_the_results": {"notes": ["By an estimate from runs of rigid layers, the crystal would gain 13.0 meV/Å² by sliding its layers to another stacking.", "The shortest contact between the crystal's layers is Y–Y, which may be partly a chemical bond, unlike those in the van der Waals crystals of our tests.", "The remaining notes are on the crystal's structure and ground state.", "DFT often gives a metal weak moments that the real one lacks, so this one's may not be real."]}, "run_times": {"this_property": ["r²SCAN+rVV10 single point, 17 runs (7 atoms, spin-polarised): from 11 s (225 k-points, cell with vacuum) to 90 s (1,125 k-points) on 16 vCPUs (AMD EPYC), summing to 14 min.", "r²SCAN+rVV10 relaxation in a fixed cell, 3 runs (7 atoms, 225 k-points, spin-polarised, cell with vacuum): from 11 s (3 steps) to 14 s (4 steps) on 16 vCPUs (AMD EPYC), summing to 38 s.", "r²SCAN+rVV10 single point with band energies (7 atoms, 225 k-points, bands at 109 k-points, spin-polarised, cell with vacuum): 13 s on 16 vCPUs (AMD EPYC).", "Together these used 4.0 vCPU-hours."]}}